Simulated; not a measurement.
{"material": "amorphous Hf₆₂La₃₀Ta₈ oxide", "nominal_atomic_percent": {"Hf": 21.45, "La": 10.38, "O": 65.4, "Ta": 2.77}, "how_its_cells_were_made": "The learned potential PET-MAD-S 1.6 cooled 6 melts of about 102 atoms (starting temperature 4400 to 4500 K) at 97 to 99 K/ps, with its pressure corrected to DFT's, to 45% of their starting temperature, and then to 300 K in a few ps. VASP, in r²SCAN+rVV10 without spin, then relaxed each glass's atoms and volume at 0 K. Springs kept the hot anions from pairing. So fast a quench leaves more disorder than a real glass has, and the composition may really crystallise or unmix.", "cell": "Number 5 of 6. One cell's values scatter about the glass's.", "atoms_in_the_cell": {"Hf": 22, "La": 11, "O": 68, "Ta": 3}, "structure": {"method": "A learned potential's quench, last relaxed in r²SCAN+rVV10 by our DFT code.", "cubic_cell_side_angstrom": 11.272, "positions_angstrom": {"Hf": [[3.04, 6.2, 11.26], [2.12, 4.3, 8.97], [9.37, 10.42, 2.65], [10.35, 9.6, 8.18], [10.74, 8.04, 5.09], [3.11, 4.13, 3.11], [10.81, 2.19, 8.7], [4.75, 6.32, 6.07], [11.04, 2.31, 3.7], [7.79, 4.07, 7.08], [2.64, 7.49, 3.79], [6.14, 3.62, 4.24], [5.83, 6.2, 2.15], [6.15, 8.95, 3.81], [3.61, 10.12, 5.84], [3.46, 1.72, 0.1], [8.57, 7.05, 1.06], [11.27, 11.19, 5.71], [2.02, 0.12, 8.62], [8.1, 9.84, 10.66], [1.58, 10.43, 2.74], [4.6, 1.07, 2.96]], "La": [[6.24, 6.14, 9.76], [2.25, 7.86, 8.22], [10.35, 5.83, 8.28], [7.76, 0.69, 5.37], [5.45, 10.88, 8.85], [2.44, 2.27, 5.86], [0.33, 8.4, 11.27], [7.45, 8.12, 6.97], [0.28, 4.34, 0.67], [7.16, 2.19, 11.13], [4.27, 9.34, 0.8]], "O": [[8.06, 7.67, 10.55], [3.79, 5.46, 9.59], [10.11, 10.38, 10.26], [0.93, 6.91, 4.61], [11.1, 1.98, 5.74], [5.32, 7.16, 7.79], [4.92, 6.81, 0.48], [6.18, 7.25, 5.11], [1.91, 8.49, 2.03], [9.34, 3.16, 7.85], [4.87, 2.29, 9.84], [10.38, 6.35, 0.79], [0.08, 3.96, 9.53], [7.1, 7.76, 2.38], [9.45, 6.92, 3.82], [2.77, 8.09, 10.66], [9.65, 2.06, 10.43], [3.5, 9.88, 7.87], [2.97, 11.26, 1.61], [1.95, 0.06, 6.49], [11.27, 10.57, 1.45], [7.92, 9.89, 3.9], [4.23, 2.98, 4.46], [6.42, 1.74, 3.59], [10.11, 4.09, 3.08], [3.44, 7.91, 5.84], [9.43, 5.2, 6.02], [1.39, 5.68, 7.7], [3.66, 3.94, 7.45], [6.6, 3.87, 8.89], [1.25, 5.94, 10.44], [9.15, 8.99, 1.18], [10.89, 9.7, 3.94], [1.13, 9.73, 9.14], [11.14, 2.0, 1.58], [9.67, 7.8, 6.78], [4.58, 7.77, 2.93], [4.15, 1.24, 7.54], [5.72, 9.93, 5.71], [2.37, 5.55, 1.84], [9.41, 10.57, 6.31], [8.26, 9.55, 8.63], [3.78, 0.46, 4.66], [0.46, 9.21, 6.53], [5.15, 4.34, 2.5], [2.45, 9.48, 4.3], [7.9, 5.93, 7.99], [7.32, 0.41, 9.95], [3.6, 5.69, 4.43], [1.43, 3.47, 3.94], [6.6, 2.13, 7.0], [9.54, 0.86, 3.77], [5.31, 10.4, 2.76], [7.24, 5.51, 0.76], [5.28, 1.32, 0.92], [2.47, 3.46, 10.91], [5.92, 4.57, 6.11], [1.02, 0.67, 3.94], [0.84, 1.01, 10.32], [11.11, 0.3, 7.91], [6.04, 9.49, 10.62], [3.43, 0.05, 10.15], [1.6, 2.35, 8.2], [8.05, 3.34, 5.06], [8.75, 0.28, 1.0], [10.86, 7.85, 9.12], [7.27, 5.24, 3.52], [3.23, 2.42, 2.04]], "Ta": [[10.61, 0.74, 0.19], [5.1, 2.85, 8.03], [9.04, 5.12, 4.22]]}}, "density": {"method": "The volume that VASP's r²SCAN+rVV10 gave after the learned potential's quench.", "known_error": "It was 4% from the measured density (root mean square) in 45 oxide glasses and dense films.", "g_per_cm3": 8.21}, "thermal_conductivity": {"method": "Calculated by the harmonic theory of Allen and Feldman, in r²SCAN+rVV10 without spin, by our plane-wave PAW DFT code. That relaxed the cell's atoms again at its volume, to 0.003 eV/Å, and found its force constants by perturbation theory, at 500 eV and Γ. They were interpolated to 4×4×4 wavevectors, with the long-ranged forces of the Born charges. A mode's diffusivity sums its couplings to the others by the heat flux, and we gave that sum's delta function a Gaussian's standard deviation of 0.97 meV, which is four spacings of the lower half of the modes. The modes have Bose–Einstein statistics, and the structure is frozen at every temperature. Anharmonicity, the long free paths of sound waves, any electrons' heat and a film's interfaces are left out.", "known_error": "It usually reads low, and it failed its check on films. For about 55 bulk oxide glasses at room temperature, it gave a median 0.8 of the measured value, and 0.65 to 1.1 for eight in ten. About a quarter of those were measured as diffusivities, which we multiplied by our own heat capacities. For 19 oxide and nitride films the median was 0.8 too, but that range was 0.5 to 1.6, and it predicted the changes between one laboratory's films no better than assuming none. In–Zn and In–Ga–Zn oxides read 0.45 to 0.75, and no oxide of Hf or Zr could be checked. Other temperatures are nearly unchecked, and the cold values can be much lower still, as Si₃N₄'s was at 100 K.", "cautions": ["Some of these results are doubtful; see the notes after them."], "at_300_k_w_per_m_k": 0.754, "along_x_y_and_z_at_300_k_w_per_m_k": [0.769, 0.758, 0.735], "by_temperature_w_per_m_k": {"100 K": 0.398, "150 K": 0.533, "200 K": 0.633, "250 K": 0.704, "300 K": 0.754, "400 K": 0.816, "500 K": 0.851, "600 K": 0.871}, "notes_on_the_results": {"cautions": ["In this cell, some interpolated modes away from Γ are imaginary, and are left out."]}}, "dielectric_response": {"method": "Perturbation theory in r²SCAN+rVV10 by our DFT code, on a shifted 2×2×2 mesh, with the ions' part from the harmonic modes at Γ. One soft mode can dominate that part in a cell.", "known_error": "These weren't themselves checked against measurements. In 356 oxide cells both constants were a median 2% above those of a method in VASP, whose static constant erred by about 25% against measured oxides. That one was 1.6 to 1.8 times too high for five of nine films with much La or Zr, and only 0.4 to 0.6 of the four highest measured constants, those of Nb₂O₅, SrTa₂O₆, LaLuO₃ and a bismuth borate.", "electronic_dielectric_constant": 4.26, "static_dielectric_constant": 22.4, "mean_born_charges_e": {"Hf": 4.92, "La": 4.23, "O": -2.52, "Ta": 5.46}}, "run_times": ["r²SCAN+rVV10 relaxation, perturbation theory with a field and Allen–Feldman sums in our DFT code (104 atoms): 987 s on 16 vCPUs (AMD EPYC)."]}